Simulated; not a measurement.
{"formula": "Sr4MgSb3O12", "space_group": "Im-3m", "property": "relaxed structure and formation energy", "method": {"name": "r²SCAN", "program": "dft", "known_error": "On oxides and halides in our tests, it missed measured formation enthalpies by 0.07 eV per atom and volumes by 1% on average. Its competing phases and elements may have used any of our builds. Put on one zero, their energies agreed within 0.13 meV per atom in nine of ten, but about one magnetic run in fifty ended in another state."}, "notes": ["A learned potential took the relaxation's first steps, and DFT finished it. No distortion of lower symmetry was looked for, except any that an order of spins or orbitals brings, so the crystal may be unstable against one.", "The values with spin–orbit coupling rest on a further run, with no atom moved. All the others leave it out.", "The hull is built from a list of measured and predicted phases of these elements, in the same method. Most of those were relaxed by a learned potential and then loosely by DFT, which in a few left the potential's cell as it was.", "The states at the Fermi level are averaged over about 0.1 eV.", "A label such as O1 counts that element's sites, in the structure's order.", "The formation energy is relative to fcc Sr (ferromagnetic in r²SCAN, unlike the real metal; the moments lower that metal by about 8 meV per Sr atom), hcp Mg, rhombohedral Sb and O₂ molecules.", "Our list of phases has no other structure of this formula, so none was compared."], "caution": "Some of these results are doubtful; see the notes after them.", "structure": {"cell": {"a": 8.096}, "sites": [["Sr", "8c", 0.25, 0.25, 0.25], ["Mg", "2a", 0, 0, 0], ["Sb", "6b", 0, 0.5, 0.5], ["O", "12d", 0.25, 0, 0.5], ["O", "12e", 0.2575, 0, 0]], "relaxed_in": "r²SCAN", "before_relaxation": {"source": "a calculated one from the Alexandria database", "space_group": "Im-3m", "cell": {"a": 8.189}, "sites": [["Sr", "8c", 0.25, 0.25, 0.25], ["Mg", "2a", 0, 0, 0], ["Sb", "6b", 0, 0.5, 0.5], ["O", "12d", 0.25, 0, 0.5], ["O", "12e", 0.2573, 0, 0]]}}, "values": {"formation_energy_eV_per_atom": -2.409, "energy_above_hull_meV_per_atom": 75, "cohesive_energy_eV_per_atom": 4.94, "band_gap_eV": 0.0, "states_at_fermi_level_per_eV_per_atom": 0.07, "unenhanced_sommerfeld_coefficient_mJ_per_K2_per_mol_of_atoms": 0.17, "density_g_per_cm3": 5.83, "volume_Å3_per_atom": 13.27, "magnetic_order": "none", "formation_energy_with_spin_orbit_eV_per_atom": -2.403, "band_gap_with_spin_orbit_eV": 0.0, "states_at_fermi_level_with_spin_orbit_per_eV_per_atom": 0.07, "dimensions_of_bonding": 3, "is_polar": false, "nearest_neighbours_Å": {"Sb–O": 1.96, "Mg–O": 2.08, "Sr–O": 2.86}, "neighbours": {"Sr": "12 O at 2.86 Å [SrO₁₂ cuboctahedron]", "Mg": "6 O at 2.08 Å [MgO₆ octahedron]", "Sb": "6 O (2 at 1.96 and 4 at 2.02 Å) [SbO₆ octahedron]", "O1": "2 Sb at 2.02 Å (180° apart) and 4 Sr at 2.86 Å", "O2": "1 Sb at 1.96 Å, 1 Mg at 2.08 Å and 4 Sr at 2.86 Å"}, "shortest_distances_of_other_pairs_Å": {"Sr–Mg": 3.51, "Sr–Sb": 3.51}, "lowest_mixture_of_other_formulas": [{"formula": "Sr3MgSb2O9", "space_group": "P-3m1", "share_of_atoms": 0.75, "formation_energy_eV_per_atom": -2.537, "structure_is_from": "Alexandria"}, {"formula": "Sr2Sb2O7", "space_group": "Imma", "share_of_atoms": 0.138, "formation_energy_eV_per_atom": -2.335, "structure_is_from": "the Materials Project"}, {"formula": "Sr2Sb2O5", "space_group": "Pnma", "share_of_atoms": 0.113, "formation_energy_eV_per_atom": -2.311, "structure_is_by_analogy": true}], "energy_above_that_mixture_meV_per_atom": 75}, "notes_on_the_results": {"notes": ["Through its 12 O, Sr shares faces with 6 Sr, 2 Mg and 6 Sb, and corners with 12 Sr. Through its 6 O, Mg shares faces with 8 Sr, and corners with 6 Sb. Through its 6 O, Sb shares faces with 8 Sr, and corners with 2 Mg and 4 Sb (Sb–O–Sb 180°).", "No moments survive from a start with parallel spins.", "Its Fermi level lies about 1.8 eV above a gap of about 1.8 eV, with 1 electron between them for every 20 atoms.", "By the formula's charges, its Sb has a partly filled s shell, so in the real crystal those ions may split into two valences and open a gap. In our tests BaBiO₃, SrBiO₃ and BiO₂ were metals with one Bi site, but had gaps in lower forms with two."]}, "run_times": {"relaxation_and_ground_state": ["The learned potential PET-MAD, first guess at the structure, which DFT may not use (20 atoms): 11 s on 4 vCPUs (AMD EPYC).", "r²SCAN single point, 4 runs (20 atoms): from 8 s (4×4×4 k-mesh, light settings) to 21 s (7×7×7 k-mesh) on 4 vCPUs (AMD EPYC), summing to 54 s.", "r²SCAN relaxation (20 atoms, 6×6×6 k-mesh, 5 steps): 9 s on 16 vCPUs (AMD EPYC).", "r²SCAN single point with band energies (20 atoms, 6×6×6 k-mesh, bands at 50 k-points): 10 s on 16 vCPUs (AMD EPYC).", "r²SCAN single point with density of states (20 atoms, 4×4×4 k-mesh, 8×8×8 k-mesh for the density of states): 14 s on 4 vCPUs (AMD EPYC).", "r²SCAN+SOC single point with density of states (20 atoms, 4×4×4 k-mesh, 8×8×8 k-mesh for the density of states): 17 s on 16 vCPUs (AMD EPYC).", "Together these used 15 vCPU-minutes."]}}